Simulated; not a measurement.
{"formula": "Sr4SbAsO", "space_group": "I4mm", "property": "Mössbauer parameters", "of": {"nucleus": "121Sb"}, "method": {"name": "r²SCAN+rVV10", "program": "dft", "known_error": "In our tests its isomer shifts missed 16 measured ones by 0.5 mm/s on average, and its quadrupole couplings missed 83 measured ones of various elements, three of them Sb's, by 10% in the median."}, "notes": ["The parameters are for atoms at rest. Velocities are for the γ ray of 37.13 keV. The coupling is eQVzz, for the ground level's tabulated quadrupole moment Q of −543 mb (Stone, IAEA, INDC(NDS)-0833, 2021).", "The isomer shift is against InSb, from the density at the nucleus by a straight line that is fitted to the measured shifts of 16 sites. In our tests that line put InSb itself at +0.47 mm/s, and not at zero. How well it ranks similar crystals hasn't been tested.", "Spin–orbit coupling is left out, which can move the gradients at and beside Sb. In our tests it moved some heavy elements' by next to nothing, and Bi's in Bi₂Se₃ by over half.", "The remaining notes are on the crystal's structure and ground state.", "The gap in r²SCAN+rVV10 is typically 20 to 30% too narrow, by our tests.", "With spin–orbit coupling a gap in r²SCAN+rVV10 is usually too narrow, so it needn't be nearer the real one than the gap without."], "values": {"sites": {"Sb": {"isomer_shift_mm_per_s": 1.67, "quadrupole_coupling_mm_per_s": 1.49, "Vzz_1e21_V_per_m2": -3.4, "asymmetry": 0, "Vzz_axis": "along c (towards a neighbouring Sr)"}}}, "structure": {"cell": {"a": 4.871, "c": 17.063}, "sites": [["Sr", "2a", 0, 0, 0], ["Sr", "2a", 0, 0, 0.3498], ["Sr", "4b", 0, 0.5, 0.1608], ["Sb", "2a", 0, 0, 0.8039], ["As", "2a", 0, 0, 0.5317], ["O", "2a", 0, 0, 0.1465]], "relaxed_in": "r²SCAN+rVV10", "starting_structure": "a calculated one, made by putting other elements into a structure from the Materials Project or the Crystallography Open Database and relaxing it with the learned potential PET-OMat"}, "ground_state": {"method": "r²SCAN+rVV10", "program": "dft", "energy_above_hull_meV_per_atom": 0, "magnetic_order": "none"}, "notes_on_the_results": {"notes": ["By Löwdin's projections, Sb's valence shell holds 1.45 s and 4.06 p electrons, of which the p orbital along the axis of Vzz holds 1.36 electrons, and the two across it 1.35 each on average. These counts move charge from anions to cations, so they compare only between sites with like neighbours, and to about 0.03 electron. In our tests an imbalance of under 0.2 electron followed the gradient poorly. In a few test crystals an s electron was worth about −19 mm/s of shift, and a p electron +1."]}, "run_times": {"this_property": ["r²SCAN+rVV10 single point with electric field gradients (7 atoms, 243 k-points): 16 s on 4 vCPUs (AMD EPYC).", "r²SCAN+rVV10 single point (7 atoms, 243 k-points): 20 s on 4 vCPUs (AMD EPYC).", "Together these used 2.4 vCPU-minutes."]}}